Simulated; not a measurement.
{"formula": "Mo2Se3S", "space_group": "P-6m2", "property": "orbital make-up of the electronic states", "method": {"name": "r²SCAN+rVV10, with Löwdin's projections of the states", "program": "our DFT code", "known_error": "In our tests on 61 crystals, our DFT code and VASP agreed within 0.05 eV on a centre and 1 point on a share nine times in ten, but another choice of orbitals often changes a share by 10 to 60% of itself, and typically moves a centre by 0.1 eV, or by 0.3 for an early metal's d and 0.7 for a metal's p."}, "notes": ["Our DFT code projects the states on free atoms' orbitals, made orthogonal by Löwdin's method, and our own script averages over energy, so counts and shares are approximate.", "A shell's centre is the mean energy of the middle 80% of its filled states, over all its element's atoms, and its marks are the means around their 10% and 90% points. Its count includes its share of the bonds, so a formally empty shell has one too.", "Energies are from the valence-band top, and states are counted down to −17 eV. A shell may have gaps between its marks, so its centre is a mean and needn't be a level. Weight in a distant band can pull a mark far out, and the centre too.", "The shares of the highest filled and the lowest empty state are means over any states that are degenerate with them. Those within 0.3 eV can differ, since a flatter band nearby can outweigh that state.", "The rest of the states lies in shells that aren't named, such as most elements' outer s, or in no orbital, as between the atoms. Most metals' empty p shells aren't projected on, so their neighbours' counts and shares take in part of that weight.", "These states are calculated without spin–orbit coupling, which would split Se 4p."], "caution": "The crystal's structure or ground state is in some doubt; see the notes after the results.", "values": {"filled_shells": {"Mo 4d": {"electrons_per_atom": 5.2, "centre_eV": -3.14, "lower_mark_eV": null, "upper_mark_eV": -0.9}, "Se 4p": {"electrons_per_atom": 4.2, "centre_eV": -3.45, "lower_mark_eV": -5.7, "upper_mark_eV": -1.3}, "S 3p": {"electrons_per_atom": 4.3, "centre_eV": -4.11, "lower_mark_eV": -6.3, "upper_mark_eV": -2.0}}, "shares_within_0.3_eV_of_the_valence_band_top_percent": {"Mo 4d": 63, "Se 4p": 26, "S 3p": 5, "the rest": 6}, "shares_within_0.3_eV_of_the_conduction_band_bottom_percent": {"Mo 4d": 82, "S 3p": 12, "the rest": 6}, "shares_of_the_highest_filled_state_percent": {"Mo 4d": 62, "Se 4p": 23, "S 3p": 8, "the rest": 7}, "shares_of_the_lowest_empty_state_percent": {"Mo 4d": 82, "S 3p": 11, "the rest": 7}}, "structure": {"cell": {"a": 3.27, "c": 25.868}, "sites": [["Mo", "1a", 0, 0, 0], ["Mo", "1b", 0, 0, 0.5], ["Mo", "2h", "1/3", "2/3", 0.2456], ["Se", "2g", 0, 0, 0.1811], ["Se", "2g", 0, 0, 0.3102], ["Se", "2h", "1/3", "2/3", 0.4355], ["S", "2h", "1/3", "2/3", 0.059]], "relaxed_in": "r²SCAN+rVV10", "starting_structure": "a calculated one from the Alexandria database"}, "ground_state": {"method": "r²SCAN+rVV10", "program": "our DFT code", "energy_above_hull_meV_per_atom": 9, "magnetic_order": "none"}, "notes_on_the_results": {"notes": ["Part of Mo 4d lies far down, among the s bands, which pull its lower mark down to −7.9 eV, so that isn't given as a value.", "The remaining notes are on the crystal's structure and ground state.", "The crystal's relaxation began in space group P3m1 with 12 atoms in the primitive cell, and ended within 0.03 Å of the higher symmetry of space group P-6m2.", "In r²SCAN+rVV10, a gap as narrow as this crystal's is often half the real one, or less."]}, "run_times": {"this_property": ["Our DFT code, r²SCAN+rVV10 single point with density of states (12 atoms, 300 k-points, 1,200-point k-mesh for the density of states): 27 s on 16 vCPUs (AMD EPYC)."]}}